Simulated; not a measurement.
{"formula": "RhPd14In", "space_group": "Amm2", "property": "magnetocrystalline anisotropy and orbital moments", "method": {"name": "r²SCAN with spin–orbit coupling, in the projected form, by second variation, summed by tetrahedra, without the spins' canting", "program": "dft", "known_error": "On 20 ferromagnetic metals in our tests, given their measured structures and orders, it had the measured easy direction for 16 and the anisotropy constant within a factor of two for 10, but another order can reverse its sign. r²SCAN has no unique form for spins that can tilt. On 60 random magnets with small cells, in the DFT code but with smearing, older PAW data and coarser k-meshes, the spin–orbit part in its multicollinear form, which we trust less, differed from the projected form's by a median of 21%, and had the other sign for 6."}, "notes": ["The anisotropy field is 2K/M, the magnetic hardness is √(K/μ₀M²), and the bound on the energy product is for a coercivity as large as that field.", "The anisotropy is for 0 K, and includes the dipolar energy. We haven't tested the orbital moments against measurements.", "An element's sites are numbered as they come in the structure.", "The remaining notes are on the crystal's structure and ground state.", "r²SCAN can give a metal moments that are too large, or that the real one lacks, and can choose the wrong order."], "caution": "The crystal's structure or ground state is in some doubt; see the notes after the results.", "values": {"anisotropy_constant_MJ_per_m3": 0.5, "anisotropy_energy_meV_per_magnetic_atom": 0.75, "easy_axis": "b", "hard_axis": "a", "direction_is_clear_of_the_k_point_error": true, "anisotropy_field_T": 4.9, "magnetic_hardness_parameter": 3.07, "bound_on_the_energy_product_kJ_per_m3": 13, "spin_magnetisation_T": 0.26, "orbital_moments_μB": {"spins along b": {"Rh": 0.102, "Pd1": 0.047, "Pd2": 0.035, "Pd3": 0.048, "Pd4": 0.037, "Pd5": 0.028, "Pd6": 0.055, "Pd7": 0.037}, "spins along c": {"Rh": 0.098, "Pd1": 0.054, "Pd2": 0.034, "Pd3": 0.042, "Pd4": 0.03, "Pd5": 0.037, "Pd6": 0.055, "Pd7": 0.035}}}, "structure": {"cell": {"a": 9.097, "b": 5.555, "c": 9.605}, "sites": [["Rh", "2a", 0, 0, 0], ["Pd", "2b", 0.5, 0, 0.1662], ["Pd", "2b", 0.5, 0, 0.6669], ["Pd", "4c", 0.2485, 0, 0.8349], ["Pd", "4c", 0.252, 0, 0.3337], ["Pd", "4d", 0, 0.2503, 0.2519], ["Pd", "4e", 0.5, 0.2497, 0.9163], ["Pd", "8f", 0.2488, 0.2484, 0.0835], ["In", "2a", 0, 0, 0.5007]], "relaxed_in": "r²SCAN", "starting_structure": "a calculated one from the Alexandria database"}, "ground_state": {"method": "r²SCAN", "program": "dft", "energy_above_hull_meV_per_atom": 43, "magnetic_order": "ferromagnetic"}, "notes_on_the_results": {"notes": ["Spin–orbit coupling is added to the collinear state by second variation. In r²SCAN the spin moments within atomic spheres are Rh 1.06, Pd1 0.33, Pd2 0.36, Pd3 0.34, Pd4 0.29, Pd5 0.27, Pd6 0.40, Pd7 0.32 μB. The magnetic atoms are taken to be those of Rh.", "The easiest direction is b. Spins along c cost 0.75 meV per magnetic atom more, and along a, the hardest, 1.05. The barrier between the first two is K = 0.50 MJ/m³, to within about 0.11 from the k-points and how they are summed.", "In meV per magnetic atom, the energy along c less that along b is made of +0.43 from spin–orbit coupling in second variation with smearing, +0.32 from removing the smearing and +0.00 from the dipolar fields between the atoms (without a sample's shape). Half the change in each element's spin–orbit energy is Rh −0.16, Pd +0.51, In +0.01. That splits what two elements cause together equally between them, and would add up to the first part if second order were exact. The shares leave out what removing the smearing adds, so they are at best a rough guide to which element causes the anisotropy.", "Orbital moments are means over a site's atoms, projected on orthogonalised (Löwdin) atomic orbitals, in second variation, and positive where parallel to the atom's spin.", "The dipolar part is summed over the spin density of the run without spin–orbit coupling. It leaves out each atom's field on itself, taking an atom to be all the points that lie nearest to it.", "In its projected form, r²SCAN sees the spin density only along the direction that is being tested, so a tilt of the spins away from that direction has no exchange field. Symmetry lets the spins cant when they lie along some of these directions. The projected form leaves out the energy of that canting, which can exceed the whole anisotropy, and reverse its sign.", "The finest k-mesh has 4,860 points. The directions' energies are summed on it by tetrahedra, which have no smearing but converge more slowly with the k-mesh. The density, the spin and orbital moments and the elements' shares have a Gaussian smearing of 0.1 eV. The PAW data and the cutoff, of 495 eV, are the defaults of the DFT code.", "The remaining notes are on the crystal's structure and ground state.", "The ground state leaves out spin–orbit coupling, which is strong on Rh, and can change or remove the moments, and with them the order and any gap."]}, "run_times": {"this_property": ["r²SCAN single point (16 atoms, 180 k-points, spin-polarised): 53 s on 8 vCPUs (Intel Xeon).", "NumPy and SciPy, dipolar sum over the spin density: 7 s on 8 vCPUs (Intel Xeon).", "r²SCAN single point with force-theorem magnetic anisotropy, continued from the converged state, 2 runs (16 atoms, 180 k-points, spin-polarised): 8.8 min (1,440-point k-mesh for the non-self-consistent bands) and 21 min (4,860-point k-mesh for the non-self-consistent bands) on 8 vCPUs (Intel Xeon).", "Together these used 4.1 vCPU-hours."]}}